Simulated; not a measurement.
{"formula": "LuNiGe3", "space_group": "Cmmm", "property": "Seebeck coefficient against doping and temperature", "of": {"carriers": "holes"}, "method": {"name": "Boltzmann equation at a constant relaxation time, on HSE06's bands with spin–orbit coupling, as our own script fitted them to its levels and r²SCAN's", "program": "The DFT code and BoltzTraP2 26.3.1", "known_error": "In our tests on five undoped semimetals at 300 K, it had the wrong sign in two, and missed the measured coefficients by 8 to 79 μV/K, while it gave another, Fe₂VAl, a false gap of about 1 eV. In later tests with the DFT code on ScAs and WSi₂, whose bands overlap by over 1 eV, it had the right signs, and missed their small coefficients by up to 7 μV/K. Our only test on a doped crystal whose bands overlap by over 0.1 eV in r²SCAN was Cu₃SbSe₄, which is really a semiconductor, and there it missed measured coefficients by up to 370 μV/K."}, "notes": ["Each mass is that of one parabolic band with as many holes and the same conductivity or Seebeck coefficient. Those are of the holes alone, and count the undoped crystal's own among them.", "The values without an axis are for grains of all orientations side by side.", "While one sign of carrier conducts, the coefficient depends on how the relaxation time changes with energy, and not on its length. The second set of values has scattering in proportion to the density of states, which in doped crystals missed measurements by more, nearly always falling short, and sometimes had the wrong sign. Among undoped semimetals it had the measured sign in CoSi, NbP, NbAs, TaAs and ScAs, but on r²SCAN's bands not in Fe₂VAl.", "Doping only moves the Fermi level in the static crystal's bands, which is crude at 10²¹ per cm³. Phonon drag and polarons are left out, and whether the crystal can be so doped or so heated isn't calculated."], "caution": "Some of these results are doubtful; see the notes after them.", "values": {"seebeck_coefficient_microvolt_per_K": null}, "structure": {"cell": {"a": 4.044, "b": 21.333, "c": 4.014}, "sites": [["Lu", "4i", 0, 0.1685, 0], ["Ni", "4j", 0, 0.3887, 0.5], ["Ge", "4i", 0, 0.4425, 0], ["Ge", "4j", 0, 0.0579, 0.5], ["Ge", "4j", 0, 0.2831, 0.5]], "relaxed_in": "r²SCAN", "starting_structure": "a calculated one from the Materials Project"}, "ground_state": {"method": "r²SCAN", "program": "dft", "energy_above_hull_meV_per_atom": 6, "magnetic_order": "none"}, "notes_on_the_results": {"notes": ["The interpolation misses further points by about 13 meV and puts a band edge 91 meV beyond every calculated level, which is more than our check allows. So the figures are only a guide, and aren't counted as this crystal's values.", "The bands are r²SCAN's, corrected by a fit to HSE06's own levels at 51 k-points. Near the edges the fit misses a point that is left out of it by about 15 meV, on average.", "The bands have an overlap of 3.16 eV, against an overlap of 2.30 eV in r²SCAN with spin–orbit coupling. A narrow gap or an overlap can change much with the method, and these results with it. HSE06 was made self-consistent on a thin k-mesh, which can widen a narrow gap by about 0.05 eV.", "Within 0.3 eV of their top, the valence bands have maxima at a point near k = (0.23, 0, 0.05) (4 valleys) and at a point near k = (0.11, 0.99, 0.2) (4 valleys, 0.08 eV lower). Here k is in the reciprocal axes of the conventional cell. Valleys with a barrier of under 15 meV between them count as one.", "BoltzTraP2 interpolated the bands from 812 k-points that symmetry leaves distinct, and misses further points in and around the overlap by about 13 meV.", "If the real crystal has a gap, even HSE06 may leave it too narrow or closed, since the structure was relaxed without one, which can move the bonds that set it.", "The undoped crystal's own electrons and holes change the coefficient by 10 μV/K or more up to 10²¹ per cm³ at 300 K, up to 10²¹ at 600 K and up to 10²¹ at 900 K, and the second set's often at heavier doping and lower temperature too. Those values hang on the overlap, and on giving electrons and holes the same relaxation time.", "The undoped values hang on the overlap, and the coefficient above all on the assumption that electrons and holes have the same relaxation time.", "The highest power factor is sought among the dopings of 10¹⁷ to 10²¹ per cm³ that give the coefficient the carriers' own sign, and leave the Fermi level within 0.5 eV of the overlap. At 300, 600 and 900 K it is still rising at one of those limits. At 300, 600 and 900 K its coefficient is under 100 μV/K in size, so the carriers' own conduction of heat would leave a poor thermoelectric."]}, "run_times": {"this_property": ["r²SCAN+SOC single point with band energies, 16 runs (10 atoms, 280 k-points): from 21 s (bands at 9 k-points) to 49 s (bands at 87 k-points) on 16 vCPUs (AMD EPYC), summing to 10 min.", "Gaussian-process model of a hybrid's correction to the bands, 4 runs: 1 to 2 s each on 4 vCPUs (AMD EPYC), summing to 6 s.", "HSE06+SOC single point with band energies, 3 runs (10 atoms, 20 k-points, light settings): from 78 s (bands at 12 k-points) to 1.8 min (bands at 18 k-points) on 16 vCPUs (AMD EPYC), summing to 4.6 min.", "BoltzTraP2, band interpolation and Boltzmann transport (10 atoms, 20 bands, 812 irreducible k-points): 49 s on 4 vCPUs (AMD EPYC).", "BoltzTraP2, band interpolation and search for valleys (10 atoms, 20 bands, 812 irreducible k-points): 31 s on 4 vCPUs (AMD EPYC).", "Together these used 4.0 vCPU-hours."]}}